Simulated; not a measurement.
{"formula": "CaFeF5", "space_group": "C2/c", "property": "Bader charges", "method": {"name": "r²SCAN+U (U = 2.5 eV on Fe), with Bader's analysis of the density", "program": "our DFT code", "known_error": "In our tests on over 100 crystals, our DFT code's and VASP's mean charges of an element differed by 0.01 e in the median, and by about 0.3 e at most, in perchlorates, where our DFT code's match a calculation with all the electrons."}, "notes": ["A Bader charge is not an oxidation state: in a salt it's usually smaller, and in an alloy it also counts how the atoms share the space.", "Our own script averages the atoms' charges, and gives any maximum of the density on a bond between two like atoms of a non-metal or metalloid to those atoms.", "The remaining notes are on the crystal's structure and ground state.", "In our tests on five chlorides and bromides, the gap in r²SCAN with a U was up to 1.5 eV too narrow. We have tested no fluoride, whose gap may be several eV too narrow.", "r²SCAN+U can choose the wrong magnetic order, or give one to a crystal that really has none."], "caution": "The crystal's structure or ground state is in some doubt; see the notes after the results.", "structure": {"cell": {"a": 9.028, "b": 6.488, "c": 7.647, "beta": 115.16}, "sites": [["Ca", "4e", 0, 0.4553, 0.25], ["Fe", "4a", 0, 0, 0], ["F", "4e", 0, 0.0783, 0.25], ["F", "8f", 0.0125, 0.2965, 0.9706], ["F", "8f", 0.2303, 0.022, 0.6191]], "relaxed_in": "r²SCAN+U (U = 2.5 eV on Fe)", "starting_structure": "a calculated one from the Open Quantum Materials Database"}, "values": {"mean_charges_e": {"Ca": 1.72, "Fe": 2.16, "F": -0.78}, "mean_basin_volumes_Å3": {"Ca": 11.8, "Fe": 7.2, "F": 16.3}}, "ground_state": {"method": "r²SCAN+U", "program": "our DFT code", "energy_above_hull_meV_per_atom": 17, "magnetic_order": "antiferromagnetic"}, "notes_on_the_results": {"notes": ["The remaining notes are on the crystal's structure and ground state.", "The crystal's relaxation moved far from the starting structure."]}, "run_times": {"this_property": ["Our DFT code, r²SCAN+U single point with Bader charges (28 atoms, 105 k-points, spin-polarised): 1.8 min on 16 vCPUs (AMD EPYC)."]}}